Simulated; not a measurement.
{"formula": "Ca3Al2Si3O12", "space_group": "Ia-3d", "property": "a first look at the mean thermal expansion and, from orthorhombic up, each axis's", "method": {"name": "quasi-harmonic phonons in a learned potential, starting from the crystal as relaxed in r²SCAN", "program": "the learned potential PET-OMat", "settings": {"potential": "PET-OMat"}, "run_in": "PET-OMat", "by_quantity": ["bulk modulus: PET-OMat, Reuss's bound at 300 K, on a structure that the potential relaxed and DFT didn't", "Grüneisen parameter, linear thermal expansion: PET-OMat, quasi-harmonic to first order, on a structure that the potential relaxed and DFT didn't, at 300 K", "heat capacity: PET-OMat, quasi-harmonic to first order, at constant pressure, on a structure that the potential relaxed and DFT didn't, at 300 K", "mean linear thermal expansion: PET-OMat, quasi-harmonic to first order, on a structure that the potential relaxed and DFT didn't"], "in_general": "The potential, not DFT, relaxes the crystal, whose phonons are calculated with it pulled and pushed. Grüneisen's relation gives the expansion, at the volume of 0 K. A potential's phonons can change erratically with strain. Which axis expands most is often wrong. The potential gives the forces and stresses. Our own scripts relax the crystal and take its compliance and force constants by finite differences, phonopy interpolates those, and the scripts sum over the modes.", "caveats": ["This first-order formula was chosen here over the full quasi-harmonic one because it matched measured expansions better, and this crystal may have been among those compared."]}, "notes": ["Thermal expansion, quasi-harmonic to first order, in the learned potential PET-OMat, which learned PBE. The potential itself relaxed the crystal, to 10.71 Å³ per atom, and every value here is for that structure, which DFT didn't relax. The phonons are on a dense mesh, with the crystal pulled and pushed a little. It leaves out electrons, spins, defects, melting and other changes of phase, and any anharmonicity beyond the modes' shift with strain."], "values": {"mean_linear_thermal_expansion_at_300_K_by_a_learned_potential_in_10⁻⁶/K": 7.7, "mean_linear_thermal_expansion_from_300_to_1000_K_by_a_learned_potential_in_10⁻⁶/K": 9.4, "mean_Grüneisen_parameter_at_300_K_by_a_learned_potential": 1.29, "thermal_pressure_coefficient_at_300_K_by_a_learned_potential_in_MPa/K": 3.4, "Reuss_bulk_modulus_at_300_K_by_a_learned_potential_in_GPa": "146.1 (and 152.8 at 0 K without vibrations)", "heat_capacity_at_constant_pressure_at_300_K_by_a_learned_potential_in_J/(K·mol_of_atoms)": 17.2, "thermal_expansion_along_a_at_300_K_by_a_learned_potential_in_10⁻⁶/K": 7.7, "thermal_expansion_along_b_at_300_K_by_a_learned_potential_in_10⁻⁶/K": 7.7, "thermal_expansion_along_c_at_300_K_by_a_learned_potential_in_10⁻⁶/K": 7.7}, "structure": {"cell": {"a": 11.846}, "sites": [["Ca", "24c", 0.125, 0, 0.25], ["Al", "16a", 0, 0, 0], ["Si", "24d", 0.375, 0, 0.25], ["O", "96h", 0.0383, 0.0451, 0.6512]], "relaxed_in": "r²SCAN", "starting_structure": "a measured one from the Crystallography Open Database"}, "notes_on_the_results": {"notes": ["At 300 K the mean linear coefficient is 7.7 × 10⁻⁶/K. The mean coefficient is 2.7 at 100 K, 5.9 at 200 K, 8.6 at 400 K, 9.2 at 500 K, 9.8 at 700 K, 10.1 at 1000 K and 10.3 at 1300 K, and averages 9.4 from 300 to 1000 K. The modes and the stiffness are kept as at 0 K, so a real crystal's coefficient usually rises further when hot.", "At 300 K the coefficient is the mean Grüneisen parameter, 1.29, times the heat capacity, 2.63 J/(K cm³), over three times the bulk modulus, 148.0 GPa by Reuss's bound, all at the volume that zero-point motion gives at 0 K. The first two multiply to the thermal pressure coefficient, by which the pressure rises at fixed volume: 3.40 MPa/K.", "The lowest third of the modes, at 223 cm⁻¹ on average and with 41% of their kinetic energy on O, have a Grüneisen parameter of 1.58, and add 4.1 × 10⁻⁶/K to the mean coefficient. For the middle third (402 cm⁻¹, 67% on O) those are 1.17 and 2.5, and for the highest (724 cm⁻¹, 72% on O) 0.89 and 1.1.", "Zero-point motion changes the static crystal's volume by +0.90%, and warming to 300 K by a further +0.37%. That takes the bulk modulus from the static crystal's 152.8 GPa to 146.1. The heat capacity at 300 K is 17.1 J/(K·mol of atoms) at constant volume, and 17.2 at constant pressure."]}, "run_times": {"this_calculation": ["The learned potential PET-OMat, relaxation (80 atoms): 15 s on 4 vCPUs (AMD EPYC).", "The learned potential PET-OMat, relaxation, and quasi-harmonic phonons in supercells (80-atom unit cell): 1.9 min on 16 vCPUs (Intel Xeon).", "Together these used 32 vCPU-minutes."]}}